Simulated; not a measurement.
{"formula": "BaMg2MnH8", "space_group": "P-3m1", "property": "Bader charges", "method": {"name": "r²SCAN, with Bader's analysis of the density", "program": "our DFT code", "known_error": "In our tests on over 100 crystals, our DFT code's and VASP's mean charges of an element differed by 0.01 e in the median, and by about 0.3 e at most, in perchlorates, where our DFT code's match a calculation with all the electrons."}, "notes": ["Sites are numbered by element in the order of the structure's list, and are given only where an element's atoms differ by 0.05 e or more.", "A Bader charge is not an oxidation state: in a salt it's usually smaller, and in an alloy it also counts how the atoms share the space.", "Our own script averages the atoms' charges, and gives any maximum of the density on a bond between two like atoms of a non-metal or metalloid to those atoms.", "The remaining notes are on the crystal's structure and ground state.", "r²SCAN can choose the wrong magnetic order, or give one to a crystal that really has none."], "caution": "The crystal's structure or ground state is in some doubt; see the notes after the results.", "structure": {"cell": {"a": 4.636, "c": 6.826}, "sites": [["Ba", "1a", 0, 0, 0], ["Mg", "2d", "1/3", "2/3", 0.3881], ["Mn", "1b", 0, 0, 0.5], ["H", "2d", "1/3", "2/3", 0.108], ["H", "6i", 0.1669, 0.8331, 0.6326]], "relaxed_in": "r²SCAN", "starting_structure": "a calculated one, made by putting other elements into a structure from the Materials Project or the Crystallography Open Database and relaxing it with the learned potential PET-OMat"}, "values": {"mean_charges_e": {"Ba": 1.49, "Mg": 1.68, "Mn": 0.43, "H": -0.66}, "charges_of_unlike_sites_e": {"H1": -0.77, "H2": -0.62}, "mean_basin_volumes_Å3": {"Ba": 26.4, "Mg": 5.6, "Mn": 11.5, "H": 9.7}}, "ground_state": {"method": "r²SCAN", "program": "our DFT code", "energy_above_hull_meV_per_atom": 0, "magnetic_order": "antiferromagnetic"}, "notes_on_the_results": {"notes": ["The remaining notes are on the crystal's structure and ground state.", "Without a U, the gap in r²SCAN of a compound with moments on an open d shell can be several times too narrow."]}, "run_times": {"this_property": ["Our DFT code, r²SCAN single point with Bader charges (24 atoms, 256 k-points, spin-polarised): 21 s on 16 vCPUs (AMD EPYC)."]}}